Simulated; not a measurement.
{"property": "how strain changes a point defect's energies", "host": "B20 CoSi", "formula": "CoSi", "defect": "Al on a site of Co", "symbol": "Al_Co", "method": "Plane-wave PAW DFT, in a supercell of 128 sites with 4×4×4 k-points, Methfessel–Paxton smearing of 0.2 eV and the defect's own symmetry, at 0 K and without vibrations, dispersion or spin–orbit coupling. It started on that site and was rattled and relaxed, and no other site was searched. PBEsol relaxed the atoms to 0.005 eV/Å without strain, and to 0.01 at each strain of the series. r²SCAN and RPBE each moved the atoms again, without strain. Each method has its own lattice and elastic constants, and its cutoff's middle is 390 eV in PBEsol, 570 eV in r²SCAN and 390 eV in RPBE. Each relaxed cell was searched for lower electronic states of that symmetry. A strained one starts from the unstrained structure and magnetic order, so another form may come lower under strain. Dipoles come from the stress less the perfect supercell's, averaged over the defect's own symmetry.", "known_error": "On about 4×4×4 k-points the main method (PBEsol, or RPBE in Fe, Co and Ni) missed 63 measured volumes of solutes and vacancies in elemental metals by just over 25% of their mean size on average, with every clear sign right, which narrowly fails a mark that was set beforehand. It was worst in iron and for both vacancies that were checked, whose contractions came out about twice the measured ones. No compound was checked. The series' departures from straight lines depend on the k-mesh, and are unsure.", "definitions": "Strain and stress are positive in tension. The conventional cell's a lies along x and its b in the plane of x and y, and tensors are listed as xx, yy, zz, yz, xz and xy. The elastic dipole is minus the formation energy's slope in the strain, with the atoms' chemical potentials fixed. The relaxation volume is that energy's slope in the pressure, where 1 Å³ is 6.24 meV/GPa. It's the crystal's change of volume at a fixed number of sites. An atom's listed neighbours are only its nearest, and may leave out bonds that are over about a tenth longer. Under biaxial strain the crystal is a film on the named plane with a free face, and under uniaxial stress a bar along the named direction with free sides, both by linear elasticity.", "notes": [], "host_crystal": {"space_group": "P2_13", "a_b_c_Å": {"PBEsol": [4.385, 4.385, 4.385], "r²SCAN": [4.382, 4.382, 4.382], "RPBE": [4.458, 4.458, 4.458]}, "volume_per_atom_Å3": {"PBEsol": 10.54, "r²SCAN": 10.52, "RPBE": 11.08}, "bulk_modulus_GPa": {"PBEsol": 241, "r²SCAN": 246, "RPBE": 208}, "elastic_constants_in_PBEsol_GPa": {"C11": 406, "C12": 159, "C44": 131}}, "structure_in_PBEsol": {"point_group_within_0.04_Å": "3", "in_words": "One Al has 7 Si at 2.44 to 2.55 Å and 6 Co at 2.56 to 2.64 Å, and lies on a site of Co, which in the perfect crystal has 7 neighbours at a mean 2.35 Å.", "nearest_atoms_Å": ["Al 0.00 0.00 0.00", "Si -1.41 -1.41 -1.41", "Si 0.02 0.88 -2.32", "Si 0.88 -2.32 0.02", "Si -2.32 0.02 0.88", "Co 2.06 0.88 -1.23", "Co 0.88 -1.23 2.06", "Co -1.23 2.06 0.88", "Si 2.38 0.03 0.92", "Si 0.03 0.92 2.38", "Si 0.92 2.38 0.03", "Co 0.85 -1.29 -2.14", "Co -2.14 0.85 -1.29", "Co -1.29 -2.14 0.85"]}, "Bader_charges_and_volumes_in_PBEsol": "Al +2.09 e and 4.6 Å³; the perfect host's Co -0.54 e and 11.1 Å³; the perfect host's Si +0.54 e and 10.0 Å³", "elastic_dipole_eV": {"PBEsol": [10.4, 10.4, 10.4, 1.3, 1.3, 1.3], "r²SCAN": [10.7, 10.7, 10.7, 1.3, 1.3, 1.3], "RPBE": [9.3, 9.3, 9.3, 1.1, 1.1, 1.1]}, "relaxation_volume_Å3": {"PBEsol": 6.9, "r²SCAN": 6.9, "RPBE": 7.2}, "slopes_of_the_formation_energy": {"meV_per_%_of_biaxial_strain": {"(0 0 1)": {"PBEsol": -126, "r²SCAN": -132, "RPBE": -112}}, "meV_per_%_of_strain_under_uniaxial_stress": {"[1 0 0]": {"PBEsol": -45, "r²SCAN": -48, "RPBE": -40}}}, "agreement_of_the_methods": "Each of the defect's volumes and slopes has 3 methods. Of the 3 that aren't close to zero, they agree on every sign, and their range is a median 15% of the largest size.", "series_in_PBEsol": {"hydrostatic_pressure": {"volume_change_%": [-1.5, 0.0, 1.5], "pressure_GPa": [3.76, 0.0, -3.48], "defect": {"change_in_formation_energy_meV": [158, 0, -154], "mean_distance_from_Al_to_its_7_nearest_Si_Å": [2.488, 2.502, 2.517]}}, "biaxial_strain_on_(0 0 1)": {"strain_%": [-2.0, -1.0, 0.0, 1.0, 2.0], "stress_GPa": [-9.63, -4.6, 0.0, 4.21, 8.05], "volume_change_per_unit_strain": 1.22, "defect": {"change_in_formation_energy_meV": [261, 129, 0, -124, -242], "mean_distance_from_Al_to_its_7_nearest_Si_Å": [2.479, 2.491, 2.502, 2.514, 2.527]}}, "uniaxial_stress_along_[1 0 0]": {"strain_%": [-1.0, 0.0, 1.0], "stress_GPa": [-3.31, 0.0, 3.02], "volume_change_per_unit_strain": 0.44, "defect": {"change_in_formation_energy_meV": [46, 0, -45], "mean_distance_from_Al_to_its_7_nearest_Si_Å": [2.498, 2.502, 2.507]}}}, "run_times": ["PBEsol relaxation, in the DFT code (128 atoms): 28 s on 32 vCPUs (AMD EPYC).", "PBEsol relaxation and search for lower states of the perfect supercell, in the DFT code (128 atoms): 75 s on 32 vCPUs (AMD EPYC).", "PBEsol relaxation and search for lower states, in the DFT code (128 atoms): 214 s on 32 vCPUs (AMD EPYC).", "PBEsol relaxations and searches for lower states under strain of the perfect supercell, in the DFT code, 3 runs (128 atoms): 165 to 366 s each on 32 vCPUs (AMD EPYC).", "PBEsol relaxations and searches for lower states under strain, in the DFT code, 3 runs (128 atoms): 315 to 1,161 s each on 32 vCPUs (AMD EPYC).", "r²SCAN relaxation and search for lower states of the perfect supercell, in the DFT code (128 atoms): 139 s on 32 vCPUs (AMD EPYC).", "r²SCAN relaxation and search for lower states, in the DFT code (128 atoms): 400 s on 32 vCPUs (AMD EPYC).", "RPBE relaxation and search for lower states of the perfect supercell, in the DFT code (128 atoms): 73 s on 32 vCPUs (AMD EPYC).", "RPBE relaxation and search for lower states, in the DFT code (128 atoms): 159 s on 32 vCPUs (AMD EPYC)."]}